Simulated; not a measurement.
{"formula": "Mn3InN", "space_group": "Pm-3m", "property": "orbital make-up of the electronic states", "method": {"name": "r²SCAN, with Löwdin's projections of the states", "program": "our DFT code", "known_error": "In our tests on 61 crystals, our DFT code and VASP agreed within 0.05 eV on a centre and 1 point on a share nine times in ten, but another choice of orbitals often changes a share by 10 to 60% of itself, and typically moves a centre by 0.1 eV, or by 0.3 for an early metal's d and 0.7 for a metal's p."}, "notes": ["Our DFT code projects the states on free atoms' orbitals, made orthogonal by Löwdin's method, and our own script averages over energy, so counts and shares are approximate.", "A shell's centre is the mean energy of the middle 80% of its filled states, over all its element's atoms, and its marks are the means around their 10% and 90% points. Its count includes its share of the bonds, so a formally empty shell has one too.", "What a shell has below the lowest energy that is counted, as in the 2s bands of N, O and F, is left out, so its count can be short.", "Energies are from the Fermi level, and states are counted down to −12 eV, or −17 for In 5s. A shell may have gaps between its marks, so its centre is a mean and needn't be a level. Weight in a distant band can pull a mark far out, and the centre too.", "Densities of states are of both spins, and are converged to about 5%, except beside narrow peaks and in dips. Those at the Fermi level are averaged over about 0.1 eV, so beside a steep edge they take in its tail.", "The rest of the states lies in shells that aren't named, such as most elements' outer s, or in no orbital, as between the atoms. Most metals' empty p shells aren't projected on, so their neighbours' counts and shares take in part of that weight.", "These states are calculated without spin–orbit coupling, which would split In 5p.", "The remaining notes are on the crystal's structure and ground state.", "r²SCAN can give a metal moments that are too large, or that the real one lacks, and can choose the wrong order.", "r²SCAN's large moments on Mn made several metals' volumes over 5% too large in our tests."], "caution": "The crystal's structure or ground state is in some doubt; see the notes after the results.", "values": {"filled_shells": {"Mn 3d": {"electrons_per_atom": 5.5, "centre_eV": -3.21, "lower_mark_eV": -5.5, "upper_mark_eV": -1.1}, "In 5s": {"electrons_per_atom": 1.4, "centre_eV": -6.62, "lower_mark_eV": -8.6, "upper_mark_eV": -1.6}, "In 5p": {"electrons_per_atom": 2.8, "centre_eV": -3.25, "lower_mark_eV": -6.5, "upper_mark_eV": -0.7}, "N 2p": {"electrons_per_atom": 4.4, "centre_eV": -5.81, "lower_mark_eV": -7.6, "upper_mark_eV": -2.5}}, "states_at_the_fermi_level_per_eV_per_atom": 0.52, "mean_states_per_eV_per_atom_in_ranges_from_the_fermi_level": {"−1.5 to 0 eV": 0.46, "−0.3 to 0 eV": 0.51, "0 to 0.3 eV": 0.56, "0 to 1.5 eV": 0.62}, "shares_at_the_fermi_level_percent": {"Mn 3d": 73, "In 5p": 15, "N 2p": 3, "In 5s": 2, "the rest": 7}, "states_at_the_fermi_level_per_eV_per_atom_of_its_element": {"Mn 3d": 0.63, "In 5s": 0.047, "In 5p": 0.39, "N 2p": 0.091}}, "structure": {"cell": {"a": 4.097}, "sites": [["Mn", "3c", 0, 0.5, 0.5], ["In", "1a", 0, 0, 0], ["N", "1b", 0.5, 0.5, 0.5]], "relaxed_in": "r²SCAN", "starting_structure": "a calculated one, made by putting other elements into a structure from the Materials Project or the Crystallography Open Database and relaxing it with the learned potential PET-OMat"}, "ground_state": {"method": "r²SCAN", "program": "our DFT code", "energy_above_hull_meV_per_atom": 0, "magnetic_order": "ferrimagnetic"}, "notes_on_the_results": {"notes": ["Within 1.5 eV of the Fermi level the density of states, per eV and atom and averaged over about 0.1 eV, is highest (1.13) at the upper end of that range. Within 1.5 eV of the Fermi level it is lowest (0.36) at +0.75 eV.", "The remaining notes are on the crystal's structure and ground state.", "A non-collinear magnetic order, of which none was calculated, is likely to be lower."]}, "run_times": {"this_property": ["Our DFT code, r²SCAN single point with density of states (5 atoms, 9×9×9 k-mesh, 16×16×16 k-mesh for the density of states, spin-polarised): 17 s on 16 vCPUs (AMD EPYC)."]}}